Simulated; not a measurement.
{"title": "Selective deposition: Hf(NMe₂)₄ [tetrakis(dimethylamido)hafnium] on a layer of the inhibitor aniline on hydroxylated hexagonal La₂O₃(0001), with 10.0 OH per nm²", "layer": {"each_molecule_binds_by": "aniline + OH* → C₆H₆N* + H₂O", "molecules_in_the_full_cell": 4, "molecules_per_nm2": 3.3, "note": "The layer is taken as given here, whether or not it would form and last at a process's temperature."}, "notation": "A star marks what is bound to the surface, and an inhibitor's group is written as its formula in square brackets.", "series": [{"series": "Selective deposition: Hf(NMe₂)₄ [tetrakis(dimethylamido)hafnium] on a layer of aniline on each surface", "what_changes": "the surface"}, {"series": "Selective deposition: each precursor on a layer of aniline on hydroxylated hexagonal La₂O₃(0001), with 10.0 OH per nm²", "what_changes": "the precursor"}, {"series": "Selective deposition: Hf(NMe₂)₄ [tetrakis(dimethylamido)hafnium] on a layer of each inhibitor on hydroxylated hexagonal La₂O₃(0001), with 10.0 OH per nm²", "what_changes": "the inhibitor"}], "method": {"slab": "The slab was cut from the bulk crystal, with 2 layers of five planes, of which the lowest is held. Water was split on it, at places that were sought with the learned potential PET-MAD and ranked in r²SCAN+rVV10. Its top layer is an oxyhydroxide, with one OH in twelve buried. Its back is bare and relaxed. Learned potentials proposed the layer's packing. For this record DFT relaxed all but the 45 held atoms of the slab's 152 (La₃₆C₂₄H₃₂N₄O₅₆), in a periodic cell of 11.79 by 11.79 Å at 120° (1.20 nm²) that is 35 Å high. Those atoms and that height are the full layer's.", "dft": "Plane-wave PAW DFT, with a cutoff of 540 eV (around which the plane waves fade out), the Γ point alone, Gaussian smearing of 0.01 eV and a dipole correction. Each gas is one molecule in a box, at the same cutoff. Structures were converged on r²SCAN+rVV10's own forces, to 0.05 eV/Å, or at worst 0.1, unless a doubt says otherwise, by our optimiser, in which a learned potential only chooses the next point. Each energy is then a single point with a search for lower electronic states, magnetic ones included. The values in HSE06-D3(BJ), optB88-vdW, rev-vdW-DF2 and ωB97M-V are such single points on r²SCAN+rVV10's structures, and not those methods' own minima or saddles.", "search": "The structures were proposed by the potential PET-MAD (PET-MAD-S 1.6, learned from r²SCAN without spin), with D3(BJ) added. For binding, the whole precursor was dropped on the layer from up to 30 starts, and the lowest were briefly annealed with the layer. A reaction's own start counts as bound too, unless the potential's way in to it has a hump that would hinder it. A lower start behind such a hump is noted, or listed as a reaction if it binds by over 1.8 eV. Each search's energies count from the lowest, in DFT, of a few forms of the layer alone, among them any lower one that it had itself made. These reactions were searched, unless a note says otherwise: the sort that is fastest on the clean face and up to two others, at the roomiest places that the layer leaves, and the likeliest of a few sorts of attack on the inhibitor. For each, the precursor was lowered into the layer from up to 30 starts, held with its bonds half made, and annealed. The lowest structures were climbed to saddles, or scanned along those bonds. Where the top was low, the precursor was also drawn back out by stages, to look for a higher point on its way in. DFT then converged the best path's top and its products, but didn't follow the path between them. A saddle has a negative curvature in DFT along the reacting bonds, and may have soft unstable motions besides. Where none was reached, the top is a structure that springs held, without the springs' energy, which can lie above or below the true saddle. Where the way in has a top too, the values are for the one whose free energy at 500 K is estimated to be higher, and each rate takes whichever is higher by its own method and temperature. A second learned potential also annealed some of the best structures, and its structure is used where DFT found that clearly lower. A lower pose or path, or another reaction altogether, may exist.", "states": "All of these are r²SCAN+rVV10's, unless a key names another method. An atom's number is its place in the cell, and a bonded neighbour is any atom within about 1.3 times the sum of the covalent radii, which at a saddle can be a mere contact. Energies count from the surface before the step, with any arriving gas far away. A slab's gap and edges are those of the whole thin slab at its k-points, surface states and underside included, so they aren't the material's own. The dipole is the whole cell's, and is positive where its positive end is on top. The room above a site is the mean distance to the inhibitors' nearest heavy atom from points 1.5, 3 and 4.5 Å above it, each counted up to 6 Å. Positions are those of the precursor and the atoms that hold it, with the vacuum along +z.", "rates": "Rates are by transition-state theory, from each named method's energies on r²SCAN+rVV10's structures, with a value for each temperature. The spread is the range of the methods' logarithms. rev-vdW-DF2 and optB88-vdW are close kin, so their agreement shows little. Gases are ideal, with their translation, rigid rotation, symmetry number and spin. Calculated vibrations are r²SCAN+rVV10's harmonic ones, of the whole molecule and of the surface's light atoms that it engages. A small imaginary one counts as real, and any under 50 cm⁻¹ is raised to that. Estimated vibrations come from a rule of ours, which turns a gas's rigid motions into soft vibrations and is fitted to calculated ones, so their prefactors are only typical ones. On 919 calculated states, most of them outside that fit, it misses the free energy's thermal part by 12% on average (about 13-fold in a rate at 280 °C), and by far more with bulky ligands, so it's shifted to match a like calculated state where there is one. For a bulky precursor that is bonded or reacting on an insulator's layer, that shift instead comes from fits of ours to how tightly its structure is held, made on about 4,000 calculated states. With each face left out in turn, they miss those states' thermal part by 5% on average (about threefold in a rate at 250 °C). They're less sure in the most crowded states, and at a top that is no saddle. Every site is taken to cover 0.2 nm², to match the calculated one, to ignore its neighbours and to trap each molecule that strikes it while it's empty. Desorption follows from that by detailed balance. “At once” marks a constant over kT/h, about 10¹³ s⁻¹, where this theory fails and no spread is given. A reaction's rate is how fast an unreacted site is converted for good, if that were its only reaction. A product can fall back until its by-product leaves, or until a further step uses it up, which is assumed to take a second. Only the time that a site spends unreacted is counted, so a rate can exceed that step's. The rate includes the wait for a molecule, so it can't exceed the collisions, and methods that all reach that limit may still differ on the barrier. Tunnelling, other conformers and a weakly bound molecule's free gliding are left out, so the spread isn't the whole error. These are single steps on an ideal face, and not rates of growth."}, "known_errors": ["This method's transition states missed our check against measurements: r²SCAN+rVV10 put 18 of 19, mostly of small molecules on silicon and metals, lower against the gas than experiments do, and was off by 0.38 eV on average (76% of their mean size, or 3.7 decades in a rate at 250 °C), and rev-vdW-DF2 by 0.30 eV (59%). A second check judged r²SCAN+rVV10's mean errors by pass marks that we fixed beforehand. Its measurements are mostly of small molecules, and its desorptions mostly of weakly bound ones, near 200 K. The 55 free-energy barriers to desorption from metals were 22% off, mostly too high, which passes, but is no better than guessing one value for all (rev-vdW-DF2 was 30% off, mostly too low, and misses). Without Au and Ag r²SCAN+rVV10's error is 32%, which would miss. The 31 on bare oxides and graphite were 18% off, which passes (rev-vdW-DF2 was 29% off, and misses). The 20 prefactors of desorption were 1.5 decades off, mostly too high, which only just passes, but is no better than guessing one value for all. The 16 free-energy barriers to a first reaction on metals were 26% off, mostly too low, which misses (rev-vdW-DF2 was 26% off, mostly too low, and misses). The 14 free-energy barriers to a layer's decomposition on metals were 51% off, mostly too high, which misses, and is no better than guessing one value for all (rev-vdW-DF2 was 50% off, and misses). The worst was four times too high, in a perfect layer that left its fragments no free site, and 3 more layers gave no value. The 10 chances that a precursor reacts at a collision were 4.2 decades off, too high in 8, which misses, and is no better than guessing one value for all (rev-vdW-DF2 was 4.0 decades off, too high in 8, and misses). About half of those references are our estimates from the dose that saturates a face, whereas the calculation is for its best site. The 12 chances that H₂ or CH₄ reacts at a collision with a metal were 1.6 decades off, too high in 12, which passes (rev-vdW-DF2 was 1.0 decades off, too high in 10, and passes). The 43 full layers' densities were 27% off, which misses. On metals the outcome was right for 42 of 43 molecules that react on heating, and 18 of 27 that leave whole, which misses. Another 5 of its slowest cases hadn't ended. No rate was checked for a precursor of Mo, Ru or Hf, on a native oxide, or for any precursor on a layer.", "The layer is one packing in a small periodic cell, on an ideal slab, and a missing molecule repeats in every cell. A real layer has a range of gaps, and boundaries and dirt, and can spread aside to make room. A co-reactant can also change it, as by hydrolysing a silane's remaining ligands. So these numbers don't say whether a real film grows. No barrier in a layer has been checked against a measurement.", "Forty cases on layers were searched again, from another seed and with twice the effort. In r²SCAN+rVV10, 76 bound states moved by 0.06 eV on average (5% of the binding), and three were lower by 0.2 to 0.9 eV. 126 reactions' tops moved by 0.15 eV (13% of their mean distance from the gas's level): 12 were lower by 0.2 to 1.3 eV, and 14 higher by 0.2 to 1.0. So the fastest rate at 250 °C moved over a hundredfold on 17 of 75 faces. Both searches share their potentials and their rules for sites, and can miss the same path.", "Outside the rates, energies are electronic ones, extrapolated to no smearing, with no zero-point, thermal or entropy terms and no spin–orbit coupling. They hold for this slab and coverage, and the slab's size wasn't varied for this case.", "These are calculated steps on ideal slabs, and no forecast of whether or where a film grows, even where the methods agree. A rule that we built on such steps called 22 of 50 published cases of selective deposition rightly (44%), where always saying “no selectivity” gets 25.", "The La₂O₃ slab isn't in its lowest form. The values here count from the slab as it was prepared, unless they say otherwise. We didn't test whether a state has taken a lower form."], "doubts": ["The ending has many forms. This is the lowest that a search found in this cell, and an adsorbate may bring about a lower one."], "on_the_full_layer": {"the_layer_alone": {"room_above_the_roomiest_site_Å": 2.5, "gap_eV": {"r²SCAN+rVV10": 2.76, "HSE06-D3(BJ)": 3.5}, "band_edges_from_the_vacuum_eV": {"r²SCAN+rVV10": {"highest_filled": -4.66, "lowest_empty": -1.9}, "HSE06-D3(BJ)": {"highest_filled": -5.03, "lowest_empty": -1.53}}, "dipole_e_Å": -0.22}, "binding": {"value": {"quantity": "adsorption energy of the whole precursor, which is negative where it binds", "eV": {"r²SCAN+rVV10": -0.79, "HSE06-D3(BJ)": -0.85, "optB88-vdW": -1.02, "rev-vdW-DF2": -0.66}, "agreement": "The slab's 4 methods with dispersion agree on the sign, and span 0.36 eV, or 46% of r²SCAN+rVV10's value."}, "held_by": "no bond or hydrogen bond, going by distances", "shortest_distances_Å": {"its Hf to an inhibitor's H": 3.1}, "height_of_its_Hf_above_the_undisturbed_layer's_highest_heavy_atom_Å": 2.2, "bader_charge_of_the_bound_molecule_e": 0.01}, "reactions": [{"sort": "exchange of its NMe₂ with the face's O–H", "equation": "O–H* + Hf(NMe₂)₄ → O–Hf(NMe₂)₃* + HNMe₂"}, {"sort": "an attack at the inhibitor's own N–H", "equation": "[C₆H₅N]H* + Hf(NMe₂)₄ → [C₆H₅N]Hf(NMe₂)₃* + HNMe₂"}], "not_searched": ["The clean face's reaction Hf(NMe₂)₄ → Hf(NMe₂)₃* + NMe₂* wasn't searched here."], "rates": {"celsius": [150, 250, 350], "gas_pressure_Pa": 10, "log10_collisions_with_a_site_per_second": [4.1, 4.1, 4.0], "the_whole_molecule": {"vibrations": "estimated", "entropy_of_adsorption_J_per_mol_K_at_250_C_and_1_bar": -215, "desorption": {"log10_prefactor_per_second_at_250_C": 19.1, "arrhenius_activation_energy_eV_at_250_C": {"r²SCAN+rVV10": 0.67, "optB88-vdW": 0.91, "HSE06-D3(BJ)": 0.74}, "log10_rate_constant_per_second": {"r²SCAN+rVV10": [11.1, 12.6, "at once"], "rev-vdW-DF2": [12.5, "at once", "at once"], "optB88-vdW": [8.3, 10.4, 11.7], "HSE06-D3(BJ)": [10.3, 12.0, 13.1], "spread": [4.2, null, null]}}, "log10_share_of_sites_taken_if_it_did_not_react": {"r²SCAN+rVV10": [-6.9, -8.5, -9.6], "rev-vdW-DF2": [-8.4, -9.7, -10.6], "optB88-vdW": [-4.1, -6.3, -7.7], "HSE06-D3(BJ)": [-6.1, -7.9, -9.0], "spread": [4.3, 3.4, 2.9]}}, "reactions": [{"equation": "O–H* + Hf(NMe₂)₄ → O–Hf(NMe₂)₃* + HNMe₂"}, {"equation": "[C₆H₅N]H* + Hf(NMe₂)₄ → [C₆H₅N]Hf(NMe₂)₃* + HNMe₂, where the inhibitor's group is in square brackets", "vibrations": "calculated and estimated", "over_its_transition_state_from_the_bound_molecule": {"log10_prefactor_per_second_at_250_C": 10.5, "arrhenius_activation_energy_eV_at_250_C": {"r²SCAN+rVV10": 1.49, "rev-vdW-DF2": 1.6, "optB88-vdW": 1.59, "HSE06-D3(BJ)": 1.67}, "log10_rate_constant_per_second": {"r²SCAN+rVV10": [-7.3, -3.9, -1.6], "rev-vdW-DF2": [-8.6, -5.0, -2.5], "optB88-vdW": [-8.4, -4.8, -2.4], "HSE06-D3(BJ)": [-9.4, -5.6, -3.0], "spread": [2.1, 1.7, 1.4]}}, "log10_reverse_rate_constant_per_second": {"r²SCAN+rVV10": ["at once", "at once", "at once"], "rev-vdW-DF2": ["at once", "at once", "at once"], "optB88-vdW": ["at once", "at once", "at once"], "HSE06-D3(BJ)": ["at once", "at once", "at once"]}, "log10_chance_that_a_colliding_molecule_reacts_before_it_leaves": {"r²SCAN+rVV10": [-21.7, -19.4, -17.9], "rev-vdW-DF2": [-23.9, -21.2, -19.4], "optB88-vdW": [-18.7, -17.1, -15.9], "HSE06-D3(BJ)": [-23.2, -20.7, -18.9], "spread": [5.2, 4.1, 3.5]}, "log10_rate_per_site_per_second_if_it_were_the_only_reaction": {"r²SCAN+rVV10": [-17.6, -15.4, -13.8], "rev-vdW-DF2": [-19.7, -17.1, -15.3], "optB88-vdW": [-14.6, -13.0, -11.8], "HSE06-D3(BJ)": [-19.0, -16.6, -14.8], "spread": [5.1, 4.1, 3.5]}}]}}, "on_the_layer_with_one_molecule_missing": {"the_layer_alone": {"room_above_the_roomiest_site_Å": 3.4, "gap_eV": {"r²SCAN+rVV10": 3.16, "HSE06-D3(BJ)": 3.88}, "band_edges_from_the_vacuum_eV": {"r²SCAN+rVV10": {"highest_filled": -4.85, "lowest_empty": -1.69}, "HSE06-D3(BJ)": {"highest_filled": -5.2, "lowest_empty": -1.32}}, "dipole_e_Å": 0.02}, "binding": {"value": {"quantity": "adsorption energy of the whole precursor, which is negative where it binds", "eV": {"r²SCAN+rVV10": -0.92, "HSE06-D3(BJ)": -1.03, "optB88-vdW": -1.15, "rev-vdW-DF2": -0.79, "ωB97M-V": -1.05}, "agreement": "The slab's 5 methods with dispersion agree on the sign, and span 0.36 eV, or 39% of r²SCAN+rVV10's value."}, "held_by": "no bond or hydrogen bond, going by distances", "shortest_distances_Å": {"its H to the face's H": 2.08}, "height_of_its_Hf_above_the_undisturbed_layer's_highest_heavy_atom_Å": 1.8, "bader_charge_of_the_bound_molecule_e": 0.0}, "reactions": [{"sort": "exchange of its NMe₂ with the face's O–H", "equation": "O–H* + Hf(NMe₂)₄ → O–Hf(NMe₂)₃* + HNMe₂"}, {"sort": "an attack at the inhibitor's own N–H", "equation": "[C₆H₅N]H* + Hf(NMe₂)₄ → [C₆H₅N]Hf(NMe₂)₃* + HNMe₂"}], "not_searched": ["The clean face's reaction Hf(NMe₂)₄ → Hf(NMe₂)₃* + NMe₂* wasn't searched here."], "rates": {"celsius": [150, 250, 350], "gas_pressure_Pa": 10, "log10_collisions_with_a_site_per_second": [4.1, 4.1, 4.0], "the_whole_molecule": {"vibrations": "estimated", "entropy_of_adsorption_J_per_mol_K_at_250_C_and_1_bar": -215, "desorption": {"log10_prefactor_per_second_at_250_C": 19.1, "arrhenius_activation_energy_eV_at_250_C": {"r²SCAN+rVV10": 0.81, "rev-vdW-DF2": 0.67, "optB88-vdW": 1.04, "HSE06-D3(BJ)": 0.91, "ωB97M-V": 0.93}, "log10_rate_constant_per_second": {"r²SCAN+rVV10": [9.4, 11.3, 12.5], "rev-vdW-DF2": [11.1, 12.6, "at once"], "optB88-vdW": [6.7, 9.1, 10.7], "HSE06-D3(BJ)": [8.2, 10.3, 11.7], "ωB97M-V": [7.9, 10.1, 11.5], "spread": [4.4, 3.5, null]}}, "log10_share_of_sites_taken_if_it_did_not_react": {"r²SCAN+rVV10": [-5.3, -7.2, -8.5], "rev-vdW-DF2": [-6.9, -8.5, -9.6], "optB88-vdW": [-2.6, -5.0, -6.6], "HSE06-D3(BJ)": [-4.0, -6.2, -7.6], "ωB97M-V": [-3.8, -6.0, -7.5], "spread": [4.3, 3.5, 3.0]}}, "reactions": [{"equation": "O–H* + Hf(NMe₂)₄ → O–Hf(NMe₂)₃* + HNMe₂"}, {"equation": "[C₆H₅N]H* + Hf(NMe₂)₄ → [C₆H₅N]Hf(NMe₂)₃* + HNMe₂, where the inhibitor's group is in square brackets", "vibrations": "calculated and estimated", "over_its_transition_state_from_the_bound_molecule": {"log10_prefactor_per_second_at_250_C": 10.7, "arrhenius_activation_energy_eV_at_250_C": {"r²SCAN+rVV10": 1.08, "rev-vdW-DF2": 1.15, "optB88-vdW": 1.16, "HSE06-D3(BJ)": 1.23, "ωB97M-V": 1.27}, "log10_rate_constant_per_second": {"r²SCAN+rVV10": [-2.2, 0.2, 1.9], "rev-vdW-DF2": [-3.1, -0.5, 1.3], "optB88-vdW": [-3.1, -0.5, 1.3], "HSE06-D3(BJ)": [-4.0, -1.2, 0.7], "ωB97M-V": [-4.5, -1.6, 0.4], "spread": [2.3, 1.8, 1.5]}}, "log10_reverse_rate_constant_per_second": {"r²SCAN+rVV10": [10.9, 11.4, 11.7], "rev-vdW-DF2": [10.8, 11.3, 11.7], "optB88-vdW": [10.4, 11.0, 11.4], "HSE06-D3(BJ)": [10.3, 10.9, 11.3], "ωB97M-V": [9.6, 10.3, 10.9], "spread": [1.3, 1.1, 0.8]}, "log10_chance_that_a_colliding_molecule_reacts_before_it_leaves": {"r²SCAN+rVV10": [-11.7, -11.1, -10.6], "rev-vdW-DF2": [-14.1, -13.1, -12.3], "optB88-vdW": [-9.8, -9.6, -9.4], "HSE06-D3(BJ)": [-12.2, -11.5, -11.0], "ωB97M-V": [-12.4, -11.7, -11.2], "spread": [4.3, 3.5, 2.9]}, "log10_rate_per_site_per_second_if_it_were_the_only_reaction": {"r²SCAN+rVV10": [-7.5, -7.0, -6.6], "rev-vdW-DF2": [-10.0, -9.0, -8.3], "optB88-vdW": [-5.7, -5.5, -5.3], "HSE06-D3(BJ)": [-8.1, -7.4, -6.9], "ωB97M-V": [-8.3, -7.6, -7.1], "spread": [4.3, 3.5, 3.0]}}]}}, "run_times": ["annealing of the layer with the learned potential PET-MAD and D3(BJ), 2 runs (141 to 152 atoms): 492 to 722 s each on 16 vCPUs (AMD EPYC).", "search for the precursor's poses on the layer with the learned potential PET-MAD and D3(BJ), 2 runs (178 to 189 atoms): 890 to 1,232 s each on 16 vCPUs (AMD EPYC, Intel Xeon).", "search for the precursor's reaction in the layer with the learned potential PET-MAD and D3(BJ), 4 runs (178 to 189 atoms): 3,882 to 4,572 s each on 16 vCPUs (AMD EPYC).", "r²SCAN+rVV10 relaxation of a molecule in the DFT code, with the learned potential PET-MAD choosing the steps (37 atoms): 101 s on 16 vCPUs (AMD EPYC).", "r²SCAN+rVV10 single point of a molecule in the DFT code, with a search for lower electronic states (37 atoms): 54 s on 16 vCPUs (AMD EPYC).", "r²SCAN+rVV10 relaxation, with the learned potential PET-MAD choosing the steps, 20 runs (141 to 189 atoms): 32 to 607 s each on 16 vCPUs (AMD EPYC, Intel Xeon).", "anneals by molecular dynamics, and relaxations with a learned potential, and not DFT, 6 runs (178 to 189 atoms): 55 to 178 s each on one shared H100.", "r²SCAN+rVV10 single point, with a search for lower electronic states, 16 runs (141 to 189 atoms): 134 to 744 s each on 16 vCPUs (AMD EPYC, Intel Xeon).", "r²SCAN+rVV10 search for a saddle in the DFT code, with the learned potential PET-MAD choosing the steps, 6 runs (178 to 189 atoms): 159 to 648 s each on 16 vCPUs (AMD EPYC, Intel Xeon).", "r²SCAN+rVV10 relaxation of a molecule in the DFT code, with the learned potential PET-MAD choosing the steps (10 atoms): 20 s on 8 vCPUs (AMD EPYC).", "r²SCAN+rVV10 single point of a molecule in the DFT code, with a search for lower electronic states (10 atoms): 21 s on 8 vCPUs (AMD EPYC).", "rev-vdW-DF2 single point, with a search for lower electronic states, 2 runs (141 to 152 atoms): 105 to 107 s each on 16 vCPUs (AMD EPYC, Intel Xeon).", "optB88-vdW single point, with a search for lower electronic states, 2 runs (141 to 152 atoms): 76 to 119 s each on 16 vCPUs (AMD EPYC, Intel Xeon).", "HSE06-D3(BJ) single point, with a search for lower electronic states, 2 runs (141 to 152 atoms): 411 to 452 s each on 16 vCPUs (AMD EPYC).", "rev-vdW-DF2 single point of a molecule in the DFT code, with a search for lower electronic states (37 atoms): 31 s on 16 vCPUs (AMD EPYC).", "optB88-vdW single point of a molecule in the DFT code, with a search for lower electronic states (37 atoms): 23 s on 16 vCPUs (AMD EPYC).", "HSE06-D3(BJ) single point of a molecule in the DFT code, with a search for lower electronic states (37 atoms): 22 s on one H200.", "rev-vdW-DF2 single point of a molecule in the DFT code, with a search for lower electronic states (10 atoms): 14 s on 8 vCPUs (AMD EPYC).", "optB88-vdW single point of a molecule in the DFT code, with a search for lower electronic states (10 atoms): 15 s on 8 vCPUs (AMD EPYC).", "HSE06-D3(BJ) single point of a molecule in the DFT code, with a search for lower electronic states (10 atoms): 18 s on 8 vCPUs (AMD EPYC).", "rev-vdW-DF2 single points on 7 structures in the DFT code, with a search for lower electronic states, 2 runs (178 to 189 atoms): 1,169 to 2,482 s each on 16 vCPUs (Intel Xeon).", "optB88-vdW single points on 7 structures in the DFT code, with a search for lower electronic states, 2 runs (178 to 189 atoms): 566 to 1,199 s each on 16 vCPUs (AMD EPYC, Intel Xeon).", "HSE06-D3(BJ) single points on 7 structures in the DFT code, with a search for lower electronic states, 2 runs (178 to 189 atoms): 2,701 to 4,373 s each on 16 vCPUs (AMD EPYC, Intel Xeon).", "r²SCAN+rVV10 force constants by finite differences in the DFT code, 15 runs (37 to 189 atoms): 239 to 6,350 s each on 16 vCPUs (AMD EPYC, Intel Xeon).", "ωB97M-V single point, with a search for lower electronic states (141 atoms): 1,405 s on 16 vCPUs (AMD EPYC).", "ωB97M-V single point of a molecule in the DFT code, with a search for lower electronic states (37 atoms): 55 s on one H200.", "ωB97M-V single point of a molecule in the DFT code, with a search for lower electronic states (10 atoms): 42 s on 8 vCPUs (AMD EPYC).", "ωB97M-V single points on 7 structures in the DFT code, with a search for lower electronic states (178 atoms): 23,359 s on 16 vCPUs (Intel Xeon)."]}